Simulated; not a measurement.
{"formula": "C3H8N10O", "space_group": "P-1", "property": "relaxed structure and formation energy", "method": {"name": "r²SCAN+rVV10", "program": "dft", "known_error": "On molecular and organic crystals with hydrogen in our tests, none with a Hubbard U, it put 14 formation energies 0.1 eV per atom below their measured enthalpies, and made volumes 5% too small, on average. Its competing phases and elements may have used any of our builds. Put on one zero, their energies agreed within 0.13 meV per atom in nine of ten, but about one magnetic run in fifty ended in another state."}, "notes": ["The hull is built from a list of measured and predicted phases of these elements, in the same method. Most of those were relaxed by a learned potential and then loosely by DFT, which in a few left the potential's cell as it was.", "The formation energy leaves out zero-point energy, which matters with so much hydrogen, and in our tests those of compounds rich in N–H bonds lay 0.06 to 0.19 eV per atom below their measured enthalpies.", "The cohesive energy is relative to free atoms, and not to free molecules.", "An organic compound can lie far above the hull and still keep, since its bonds change only over high barriers.", "The groups are judged by their atoms' distances, and leave out bonds to metals.", "A label such as C1 counts that element's sites, in the structure's order.", "The formation energy is relative to graphite, H₂ molecules, O₂ molecules and N₂ molecules.", "Our list of phases has no other structure of this formula, so none was compared.", "In a crystal of molecules, the gap in r²SCAN+rVV10 was typically 35 to 45% narrower than by G₀W₀ in our tests."], "structure": {"cell": {"a": 5.983, "b": 6.815, "c": 10.613, "alpha": 78.38, "beta": 89.49, "gamma": 65.55}, "sites": [["C", "2i", 0.0496, 0.2529, -0.0008], ["C", "2i", 0.2233, 0.7092, 0.1526], ["C", "2i", 0.4245, 0.8085, 0.6437], ["H", "2i", 0.094, 0.4346, 0.7121], ["H", "2i", 0.1255, 0.9533, 0.4055], ["H", "2i", 0.1326, 0.722, 0.4949], ["H", "2i", 0.1902, 0.7836, 0.8537], ["H", "2i", 0.2327, 0.1635, 0.7406], ["H", "2i", 0.2641, 0.2268, 0.1566], ["H", "2i", 0.3011, 0.6936, 0.2478], ["H", "2i", 0.3891, 0.2492, 0.0045], ["O", "2i", 0.2343, 0.8738, 0.7044], ["N", "2i", 0.0074, 0.2808, 0.8695], ["N", "2i", 0.1532, 0.7539, 0.9504], ["N", "2i", 0.1793, 0.296, 0.783], ["N", "2i", 0.2071, 0.2957, 0.4218], ["N", "2i", 0.2496, 0.2374, 0.0582], ["N", "2i", 0.2357, 0.7901, 0.4411], ["N", "2i", 0.3238, 0.7296, 0.0451], ["N", "2i", 0.3416, 0.2951, 0.5163], ["N", "2i", 0.3411, 0.2344, 0.3214], ["N", "2i", 0.4282, 0.7697, 0.5215]], "relaxed_in": "r²SCAN+rVV10", "before_relaxation": {"source": "a measured one from the Crystallography Open Database", "space_group": "P-1", "cell": {"a": 6.07, "b": 7.168, "c": 10.602, "alpha": 76.85, "beta": 88.34, "gamma": 65.41}, "sites": [["C", "2i", 0.0442, 0.2509, 0.0001], ["C", "2i", 0.2202, 0.7159, 0.1502], ["C", "2i", 0.4192, 0.8126, 0.6442], ["H", "2i", 0.1099, 0.4134, 0.7224], ["H", "2i", 0.1428, 0.9235, 0.414], ["H", "2i", 0.1615, 0.7189, 0.4869], ["H", "2i", 0.1747, 0.774, 0.8688], ["H", "2i", 0.2279, 0.1846, 0.7456], ["H", "2i", 0.2486, 0.2266, 0.1385], ["H", "2i", 0.2897, 0.6993, 0.2313], ["H", "2i", 0.3541, 0.2484, 0.0103], ["O", "2i", 0.2284, 0.8783, 0.7026], ["N", "2i", 0.005, 0.2778, 0.8699], ["N", "2i", 0.153, 0.7572, 0.9504], ["N", "2i", 0.1776, 0.2932, 0.783], ["N", "2i", 0.2134, 0.2951, 0.4168], ["N", "2i", 0.2373, 0.2408, 0.0559], ["N", "2i", 0.2429, 0.7878, 0.4426], ["N", "2i", 0.3236, 0.7355, 0.0442], ["N", "2i", 0.3434, 0.2958, 0.5112], ["N", "2i", 0.3513, 0.2309, 0.3184], ["N", "2i", 0.4309, 0.7694, 0.5251]]}}, "values": {"formation_energy_eV_per_atom": -0.05, "energy_above_hull_meV_per_atom": 272, "cohesive_energy_eV_per_atom": 4.26, "band_gap_eV": 4.19, "gap_is_direct": false, "least_direct_gap_eV": 4.2, "density_g_per_cm3": 1.73, "volume_Å3_per_atom": 8.74, "magnetic_order": "none", "covalent_groups_of_non_metals_per_formula_unit": {"C2H6N5": 1, "CH2N5O": 1}, "dimensions_of_bonding": 0, "is_polar": false, "nearest_neighbours_Å": {"H–N": 1.02, "C–H": 1.08, "C–O": 1.26, "C–N": 1.29, "N–N": 1.29}, "neighbours": {"C1": "3 N (1 at 1.31, 1 at 1.34 and 1 at 1.36 Å)", "C2": "1 H at 1.08 Å and 2 N at 1.29 and 1.37 Å (N–C–N 111°)", "C3": "1 O at 1.26 Å and 2 N at 1.35 and 1.37 Å", "H1 and H3": "1 N at 1.02 Å, facing 1 N at 2.21 to 2.25 Å (N–H···N 157 to 159°)", "H2 and H5": "1 N at 1.02 Å, facing 1 O at 2.08 to 2.18 Å (N–H···O 133 to 156°)", "H4": "1 N at 1.04 Å, facing 1 O at 1.64 Å (N–H···O 170°)", "H6 and H8": "1 N at 1.03 Å, facing 1 N at 1.83 to 1.85 Å (N–H···N 163 to 167°)", "H7": "1 C at 1.08 Å", "O": "1 C at 1.26 Å", "N1": "2 C at 1.36 and 1.37 Å and 1 N at 1.39 Å", "N2": "1 H at 1.04 Å, 1 C at 1.34 Å and 1 N at 1.38 Å (C–N–N 111°)", "N3 and N6": "2 H at 1.02 Å (107 to 108° apart) and 1 N at 1.38 to 1.39 Å", "N4 and N8": "2 N at 1.29 to 1.36 Å (106 to 112° apart)", "N5": "2 H at 1.03 Å (119° apart) and 1 C at 1.31 Å", "N7 and N9": "1 C at 1.29 to 1.35 Å and 1 N at 1.36 to 1.38 Å (C–N–N 106 to 107°)", "N10": "2 N at 1.35 and 1.38 Å and 1 C at 1.37 Å"}, "lowest_mixture_of_other_formulas": [{"formula": "C3H6N6", "space_group": "P2_1/c", "share_of_atoms": 0.568, "formation_energy_eV_per_atom": -0.23}, {"formula": "NH4CH2O2N", "space_group": "Ibam", "share_of_atoms": 0.25, "formation_energy_eV_per_atom": -0.731, "structure_is_from": "the Materials Project"}, {"formula": "N2", "space_group": "P4_2/mnm", "share_of_atoms": 0.182, "formation_energy_eV_per_atom": -0.047, "structure_is_from": "the Materials Project"}], "energy_above_that_mixture_meV_per_atom": 272}, "measured": ["Measured at 298 K: a = 6.070 Å, b = 7.168 Å, c = 10.602 Å, α = 76.85°, β = 88.34° and γ = 65.41° (Yin et al., RSC Adv., 2015; COD 7221188). The relaxed volume is 5.6% smaller. In the measured cell, the relaxed fractional coordinates put every atom but H within 0.08 Å of its measured place, and every H within 0.23 Å. A measured place of H is often rough, above all where it was found with X-rays, which hardly see H and put it too near the atom that it is bonded to.", "Measured: volume 9.26 Å³/atom (298 K, diffraction)."], "notes_on_the_results": {"notes": ["DFT reaches this structure both by itself and after a learned potential has taken the relaxation's first steps. No distortion of lower symmetry was looked for, except any that an order of spins or orbitals brings, so the crystal may be unstable against one.", "Its volume ends 6% smaller than in the measured structure from which it began. The calculation leaves out thermal and zero-point expansion.", "The strongest bonds, judged by their lengths, form separate C₂H₆N₅ and CH₂ON₅ groups, and the shortest contact between those is H–O at 1.64 Å. Between atoms other than H it is O–N at 2.68 Å.", "The relaxed crystal is itself among the listed phases, and the Materials Project or the COD lists a sample in its space group.", "No moments survive from a start with parallel spins.", "The band gap is indirect, from a point near k = (0.2, 0.53, 0.56) to the zone-boundary point k = (0, 0.5, 0.5). At their nearest, the two edges' k-points lie 0.23 Å⁻¹ apart. The least direct gap lies at the zone-boundary point k = (0, 0.5, 0.5). Here k is in the reciprocal axes of the conventional cell."]}, "run_times": {"relaxation_and_ground_state": ["The learned potential PET-MAD, first guess at the structure, which DFT may not use (44 atoms): 47 s on 4 vCPUs (AMD EPYC).", "r²SCAN+rVV10 single point, 2 runs (44 atoms, 24 k-points, spin-polarised): 6 to 21 s each on 16 vCPUs.", "r²SCAN+rVV10 relaxation, 5 runs (44 atoms): from 9 s (30 k-points, 2 steps) to 37 s (24 k-points, 16 steps) on 16 vCPUs, summing to 97 s.", "r²SCAN+rVV10 single point with band energies, 3 runs (44 atoms, 30 k-points): from 14 s (bands at 30 k-points) to 26 s (bands at 24 k-points) on 16 vCPUs (Intel Xeon), summing to 65 s.", "Together these used 54 vCPU-minutes."]}}